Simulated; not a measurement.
{"formula": "EuMn4Al8", "space_group": "I4/mmm", "property": "optical response and colour of a metal", "method": {"name": "r²SCAN", "program": "dft", "known_error": "In our tests on 21 metals, its reflectance near 633 nm missed the measured one by 4 percentage points in the median, but by 19 to 28 in copper, TiN and AuAl₂, and in an earlier test by 38 in VN."}, "notes": ["The spectrum is that of independent particles, without local fields or spin–orbit coupling. The free electrons' damping isn't calculated, but taken as 0.1 eV. The transitions between bands are smeared by 0.1 eV, and their lifetimes, which would smooth peaks and dips, are left out.", "A reflectance is a flat surface's at normal incidence, and the colour is that of its mirror reflection in daylight. They and ε are means over polarisations. The film is free-standing and has that mean ε, and the sunlight is AM1.5G. The sphere is far smaller than the wavelength, and a value for a range is a mean over photon energy. The dip is the lowest clear local minimum from 390 to 750 nm, and its place is only rough.", "These are the figures of the magnetic order that is given, and can change much with that order. The plasma energy and colour can be far off if the moments are false. r²SCAN misplaces the f levels of Eu, so the transitions from or to them are unreliable.", "The lowest plasmon is taken as the first energy at which ε₁ rises through zero with an ε₂ under 2, or under 5 if that zero is sharp. The strongest peak of energy loss can lie far higher. Over 8 eV ε₁ often grazes zero, so the plasmon can be many eV wide, and another zero could have counted. Its energy hasn't been tested against measurement.", "The remaining notes are on the crystal's structure and ground state.", "r²SCAN puts Eu's filled 4f levels too high, which narrows the gap of a compound of divalent Eu or closes it, and its volume can be 5% too small. It also binds trivalent Eu too weakly, by about 0.6 eV for each Eu atom beyond its usual error, in our test against measurement.", "r²SCAN can give a metal moments that are too large, or that the real one lacks, and can choose the wrong order."], "caution": "The crystal's structure or ground state is in some doubt; see the notes after the results.", "structure": {"cell": {"a": 8.912, "c": 5.228}, "sites": [["Eu", "2a", 0, 0, 0], ["Mn", "8f", 0.25, 0.25, 0.25], ["Al", "8i", 0.3437, 0, 0], ["Al", "8j", 0.272, 0.5, 0]], "relaxed_in": "r²SCAN", "starting_structure": "a calculated one from the Open Quantum Materials Database"}, "values": {"unscreened_plasma_energy_of_free_electrons_eV": 3.65, "polarisation_of_plasmon_and_onset": "none, as they are those of the mean ε", "lowest_plasmon_eV": 16.21, "interband_onset_eV": null, "reflectance_percent": {"450 nm": 51, "550 nm": 49, "633 nm": 50, "650 nm": 51}, "permittivity_at_633_nm": {"ε1": 0.69, "ε2": 15}, "dip_in_reflectance": {"wavelength_nm": 510, "reflectance_percent": 47}, "interband_ε2": {"0.5 eV": 67, "0.75 eV": 49, "1 eV": 43, "1.25 eV": 33, "1.5 eV": 20, "2 eV": 15, "3 eV": 16, "5 eV": 10}, "colour_CIELAB": {"L*": 75, "a*": 3, "b*": -1, "C*": 3}, "sunlight_absorbed_by_an_opaque_piece_percent": 42, "daylight_through_a_10_nm_film_percent": 28, "width_of_hyperbolic_range_eV": 0.0, "absorption_of_a_small_sphere_in_water_um2_per_um3": {"400 to 700 nm": 15, "700 to 1350 nm": 5.5}, "mean_interband_ε2_from_800_to_2500_nm": 40}, "ground_state": {"method": "r²SCAN", "program": "dft", "energy_above_hull_meV_per_atom": 12, "magnetic_order": "ferrimagnetic", "kind_of_order_is_decided_in_this_method": false}, "notes_on_the_results": {"notes": ["The free electrons' plasma energy is 3.65 eV (3.6 across c and 3.7 along c). The mean ε₁ first rises through zero at 1.91 eV, but with an ε₂ of 15 that is too damped to count as a plasmon. The lowest zero that is sharp, or has little loss, is the plasmon at 16.21 eV.", "The mean ε₂ of the transitions between bands is already over 1 at 0.3 eV, the lowest energy that is looked at, so no onset is given. A clear window, in which it stays under 1 just above the plasmon, is looked for only where the plasmon lies under 5 eV.", "At 633 nm, by axis, ε is −2.5 + 15i across c and 7.1 + 17i along c. Depending on the polarisation, it reflects 52% across c and 46% along c, a contrast of 6 points.", "The absorption of a small sphere of it in water has no strong, clear peak between 0.5 and 5 eV, but rises to 50 μm² per μm³ by 5 eV. The sphere's plasmon needs ε₁ near −3.5 and a small ε₂.", "From 1.39 eV to 2.32 eV, ε₁ is negative for one polarisation and positive for another, and that is the widest of several such stretches. But to count as hyperbolic it has to be larger in size than ε₂ in both, and no such range is 0.05 eV wide. Within that stretch it comes nearest at 1.79 eV, where ε is −6.1 + 16i across c and 6.0 + 16i along c.", "The remaining notes are on the crystal's structure and ground state.", "The magnetic order is undecided, since the lowest states are too close to rank with confidence.", "A non-collinear magnetic order, of which none was calculated, is likely to be lower."]}, "run_times": {"this_property": ["r²SCAN single point with independent-particle optics (13 atoms, 648 k-points, 95 empty bands, spin-polarised): 12 min on 16 vCPUs (AMD EPYC)."]}}